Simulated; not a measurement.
{"formula": "BiSiTe3", "space_group": "R-3", "property": "effective masses", "method": {"name": "HSE06 with spin–orbit coupling and without phonons, as the bare bands' conductivity masses, averaged over each edge's carriers at 300 K", "program": "dft"}, "notes": ["Coordinates of k are in the reciprocal axes of the conventional cell.", "The remaining notes are on the crystal's structure and ground state.", "The ground state's two gaps alone don't show whether spin–orbit coupling has inverted the bands.", "Without spin–orbit coupling, the gap in r²SCAN+rVV10 of a compound of Pb, Bi or Po can be far wider than the real one, as it is in PbTe and Bi₂Te₃.", "With spin–orbit coupling a gap in r²SCAN+rVV10 is usually too narrow, unless the bands are inverted, so it needn't be nearer the real one than the gap without."], "caution": "Some of these results are doubtful; see the notes after them.", "structure": {"cell": {"a": 7.302, "c": 21.841}, "sites": [["Bi", "6c", 0, 0, 0.1671], ["Si", "6c", 0, 0, 0.4471], ["Te", "18f", 0.002, 0.3272, 0.591]], "relaxed_in": "r²SCAN+rVV10", "starting_structure": "a calculated one from the Open Quantum Materials Database"}, "values": {"electron_mass_mₑ": 0.14, "electron_mass_in_the_lightest_direction_mₑ": 0.1, "electron_mass_in_the_heaviest_direction_mₑ": 0.68, "electron_density_of_states_mass_mₑ": 0.16, "effective_density_of_conduction_states_at_300_K_per_cm3": 1.6e+18, "hole_mass_mₑ": 0.36, "hole_mass_in_the_lightest_direction_mₑ": 0.31, "hole_mass_in_the_heaviest_direction_mₑ": 0.38, "hole_density_of_states_mass_mₑ": 0.27, "effective_density_of_valence_states_at_300_K_per_cm3": 3.5e+18}, "ground_state": {"method": "r²SCAN+rVV10", "program": "dft", "energy_above_hull_meV_per_atom": 0, "magnetic_order": "none"}, "notes_on_the_results": {"notes": ["Electrons at 300 K, from the DFT code's levels in HSE06, with spin–orbit coupling. The sums are on a k-mesh of 20,808 points, which is filled where there are carriers. HSE06's levels were found at 33 distinct points, and give a gap of 0.39 eV. The electrons lie in one valley at the zone-boundary point k = (0, 0, 1.5).", "Over all their valleys, the conductivity mass is 0.10 mₑ in the ab plane and 0.68 along c, with a harmonic mean of 0.14. The density-of-states mass is 0.16 mₑ, and so the complexity factor is 1.2, which is that mass over the conductivity mass's harmonic mean in all three directions, both unrounded, to the power 3/2. Among the calculated states within 0.1 eV of the edge, the next band lies at least 1.32 eV higher at the same wavevector.", "By our limits, HSE06 was made self-consistent on a thinned k-mesh here. In our tests such a mesh left light masses up to 7% off where the direct gap was under 0.8 eV.", "The least direct gap is only 0.39 eV. Light masses often go nearly as that gap, and then share HSE06's error in it. Their mean at 300 K can be well above the mass at the edge itself.", "Holes at 300 K, from the DFT code's levels in HSE06, with spin–orbit coupling. The sums are on a k-mesh of 7,776 points, which is filled where there are carriers. HSE06's levels were found at 29 distinct points, and give a gap of 0.39 eV. The holes lie in one valley at the zone-boundary point k = (0, 0, 1.5).", "Over all their valleys, the conductivity mass is 0.38 mₑ in the ab plane and 0.31 along c, with a harmonic mean of 0.36. The density-of-states mass is 0.27 mₑ, and so the complexity factor is 0.7, which is that mass over the conductivity mass's harmonic mean in all three directions, both unrounded, to the power 3/2. Among the calculated states within 0.1 eV of the edge, the next band lies at least 0.68 eV lower at the same wavevector.", "The sums are corrected by the error that their k-mesh leaves in r²SCAN, which changes the mean mass by 9%."], "on_the_method": {"known_error": "We have no test on so narrow a gap, and in our tests on 15 crystals without moments and with gaps over 1 eV, HSE06's electron masses were typically 10% from the measured ones, while holes' are less sure."}}, "run_times": {"this_property": ["HSE06 single point with band energies (10 atoms, 4×4×4 k-mesh, bands at 2 k-points): 1.8 min on 16 vCPUs (AMD EPYC).", "r²SCAN single point with band energies, 2 runs (10 atoms, 25 k-points, bands at 48 k-points): 20 to 21 s each on 4 vCPUs (AMD EPYC).", "r²SCAN+SOC single point with band energies, 25 runs (10 atoms, 25 k-points): from 13 s (bands at 2 k-points) to 54 s (bands at 48 k-points) on 32 vCPUs, summing to 14 min.", "HSE06+SOC single point with band energies, 10 runs (10 atoms, 25 k-points): from 3.0 min (bands at 2 k-points) to 11 min (bands at 9 k-points) on 32 vCPUs, summing to 66 min.", "Together these used 43 vCPU-hours."]}}